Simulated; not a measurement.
{"formula": "BaNi(PO4)2", "space_group": "C2/m", "property": "band gap", "method": {"name": "HSE06, without phonons or spin–orbit coupling, but for the values that name the coupling", "program": "dft", "known_error": "In our tests on eight compounds of Cr, Fe, Co or Ni without moments, HSE06's gap was always wider than the measured one, by 0.5 to 2.3 eV, about as much as it lay above plain r²SCAN's."}, "notes": ["If this gap lies between the filled and the empty d levels of Ni, HSE06 may overstate it, since in pyrite it sets such levels over 1 eV farther apart than GW does (Zhang and Jiang, 2021, Front. Chem. 9, 747972).", "Coordinates of k are in the reciprocal axes of the conventional cell."], "caution": "The crystal's structure or ground state is in some doubt; see the notes after the results.", "structure": {"cell": {"a": 7.827, "b": 5.102, "c": 7.645, "beta": 95.51}, "sites": [["Ba", "2a", 0, 0, 0], ["Ni", "2c", 0, 0, 0.5], ["P", "4i", 0.3724, 0, 0.688], ["O", "4i", 0.2349, 0, 0.5337], ["O", "4i", 0.3196, 0, 0.874], ["O", "8j", 0.0106, 0.2527, 0.3233]], "relaxed_in": "r²SCAN+U (U = 2.4 eV on Ni)", "starting_structure": "a calculated one from the Alexandria database"}, "values": {"band_gap_eV": 2.15, "gap_type": "indirect", "valence_top_at": "zone-boundary point k = (0, 0, 0.5)", "conduction_bottom_at": "zone-boundary point k = (0.5, 0.5, 0)", "least_direct_gap_eV": 2.4, "least_direct_gap_at": "zone-boundary point k = (0, 0, 0.5)", "band_gap_with_spin_orbit_eV": 2.15}, "ground_state": {"method": "r²SCAN+U", "program": "dft", "energy_above_hull_meV_per_atom": 127, "band_gap_eV": 0.99, "magnetic_order": "none", "kind_of_order_is_decided_in_this_method": false}, "notes_on_the_results": {"notes": ["Spin–orbit coupling doesn't change the gap in r²SCAN on this structure, and so is taken not to change HSE06's.", "The remaining notes are on the crystal's structure and ground state.", "A rougher run with a net moment of 2 μB held in the primitive cell lay 41 meV per atom lower, so a state with moments probably lies lower."]}, "run_times": {"this_property": ["HSE06 single point with band energies (12 atoms, 108 k-points, bands at 5 k-points): 25 s on 16 vCPUs (AMD EPYC).", "r²SCAN single point, 2 runs (12 atoms): 6 s (64 k-points) and 13 s (256 k-points) on 4 vCPUs (AMD EPYC).", "r²SCAN single point with band energies (12 atoms, 144 k-points, bands at 229 k-points): 13 s on 16 vCPUs (AMD EPYC).", "r²SCAN single point with band energies (12 atoms, 144 k-points, bands at 63 k-points): 27 s on 4 vCPUs (AMD EPYC).", "r²SCAN+SOC single point with band energies (12 atoms, 108 k-points, with a search for the band edges over many further k-points): 17 s on 16 vCPUs (AMD EPYC).", "Together these used 18 vCPU-minutes.", "Of these, the runs added for a hybrid functional (methods run: HSE06) used 6.7 vCPU-minutes.", "Of these, the runs added for a study of the band edges with spin–orbit coupling (methods run: r²SCAN, r²SCAN+SOC) used 11 vCPU-minutes.", "A calculation may also rest on runs that weren't added for it."]}}